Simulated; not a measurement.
{"material": "amorphous In₂O₃", "defect": "N in place of O", "method": "These results are calculated by density functional theory, in the hybrid HSE06 unless a key names another functional. The film is modelled by 6 periodic cells, with no surface, which were chosen from 8 for a low energy and a wide gap. First the learned potential PET-MAD-S 1.6 quenched them from the melt at about 60 K/ps, with springs to keep hot anions from pairing. r²SCAN then aged each by keeping whichever of over 100 local disturbances lowered it, and r²SCAN+rVV10 relaxed it to zero stress. Plain r²SCAN then relaxed its atoms once more. Each site is a random O atom of a cell. The film only relaxes about the defect, and isn't melted or annealed with it, so an impurity that was there during growth may be bonded otherwise. Our plane-wave PAW DFT code relaxed each charge at fixed volume and spin, first in r²SCAN (500 eV) from distorted starts and from the neighbouring charges' structures, and then in HSE06 (450 eV) from the best of those, at the k-point (¼, ¼, ¼), with Γ too for the band edges. Spin–orbit coupling and zero-point motion are left out. Charged cells have Kumagai and Oba's correction, and vertical levels that of Gake et al., both in our own code, with the film's dielectric constants from perturbation theory in r²SCAN, at Γ in one to three of its cells.", "known_error": "In our tests, mostly on vacancies, H and main-group guests in oxides and nitrides, a site's thermodynamic level in HSE06 moved by 0.05 eV in VASP at the same structures (root mean square), by 0.2 in a cell four times as large, and by 0.2 with 60% more starts, which moved a mean of six sites by 0.1. Most hardly moved, and a few by 1 eV or more. Those starts moved HSE06's vertical levels by 0.4 eV, and formation energies in both HSE06 and r²SCAN by 0.2, apart from two sites in Si₃N₄. Where we compared them, HSE06's gaps of such cells lay from about 1.5 eV under measured ones (SiO₂ and AlN) to about 1 over (Nb₂O₅), so whether a level near an edge is in a real film's gap isn't settled.", "check_against_measurements": "In HSE06, eleven vertical levels in amorphous oxides were 0.9 eV from measured absorption, photoemission and detrapping energies (root mean square), which misses our bar of 0.6, though an absorption also has the attraction that these leave out. The error in a change was 1.2 eV, against 2.1 for predicting none. HSE06's thermodynamic levels in two silicate glasses failed against redox potentials in melts: under 80% of pairs were in order, and changes were worse than predicting none. A melt compensates each charge and these cells don't, and the errors follow the defect's charge, by about 1 eV for each unit.", "definitions": "A level is the Fermi level at which two relaxed charges are equal in energy, whatever barrier lies between them. A vertical level keeps the atoms of its first charge, and has no attraction between electron and hole. Each method's edges are its own highest filled and lowest empty levels of the same cell with nothing added. They can be tail states, and they and the film's own traps can lie on the miscoordinated atoms that a fast quench leaves. U is the level at which a charge gains an electron less that at which it loses one. It is given only at sites where every carrier is on or beside the defect, so its mean needn't be the difference of the mean levels. A carrier counts as spread if under about half of it lies in a sphere of 15 atoms' volume. So small a cell can't hold a shallow, hydrogen-like state. A state with no unpaired electron is spin-restricted. Each method has its own state of each charge, which is the lowest that it found, except that one with a spread carrier has to be 0.7 eV lower to count, and one with a carrier trapped elsewhere 0.5 eV. Charges that weren't tried can be lower, as the film itself can trap further carriers. A bond is any contact within 0.45 Å of the covalent radii's sum that no third atom bridges at over 80°. Formation energies have the Fermi level at the method's own valence edge, and exchange atoms with N₂ molecules and O₂ molecules. They leave out what the glass itself gained, where undoing the defect shows a gain. An atom's spin or share is that in its Voronoi cell.", "charges_tried": ["+1", "0", "−1"], "site": "6 of 6", "place_angstrom": [5.19, 0.07, 6.49], "bonds_of_the_O_that_was_there_in_r2scan": "In at 2.12, In at 2.15, In at 2.27, In at 2.28 Å", "the_host_cells_atoms_by_number_of_bonds_in_r2scan": {"In": {"4": 2, "5": 14, "6": 26}, "O": {"3": 18, "4": 45}}, "structure_before_relaxing_made_from_the_r2scan_host": {"lattice_angstrom": [[11.259, -0.035, -0.654], [-0.027, 11.028, 0.091], [-0.638, 0.089, 11.024]], "positions_angstrom": {"In1": [0.72, 10.88, 9.2], "In2": [7.15, 8.45, 10.65], "In3": [4.49, 6.58, 10.65], "In4": [0.12, 1.04, 3.7], "In5": [6.17, 4.48, 4.5], "In6": [6.63, -0.08, 4.91], "In7": [7.61, 6.42, 7.94], "In8": [10.41, 7.83, 2.29], "In9": [1.18, 4.99, 9.66], "In10": [8.27, 10.17, 2.39], "In11": [10.81, 8.02, 9.07], "In12": [3.63, 9.6, 10.62], "In13": [7.71, 7.74, 4.87], "In14": [8.23, 2.53, 2.06], "In15": [1.79, 7.67, 4.61], "In16": [1.99, 6.27, 1.59], "In17": [2.97, 4.67, 5.1], "In18": [6.49, 0.82, 10.46], "In19": [0.87, 2.53, 6.79], "In20": [9.32, 2.75, 8.66], "In21": [5.06, 8.12, 2.64], "In22": [4.71, 7.29, 5.83], "In23": [-0.7, 5.95, 6.53], "In24": [1.87, 10.05, 2.02], "In25": [1.62, 2.41, 0.79], "In26": [3.01, 10.61, 6.04], "In27": [4.08, 4.63, 8.11], "In28": [4.63, 3.55, 1.15], "In29": [5.5, 9.62, 8.06], "In30": [9.04, 2.07, 5.19], "In31": [2.17, 7.76, 7.84], "In32": [10.31, 10.77, -0.1], "In33": [6.56, 4.09, 10.12], "In34": [7.63, 5.96, 1.83], "In35": [10.71, 9.65, 5.24], "In36": [3.25, 1.99, 3.69], "In37": [8.71, 10.1, 7.73], "In38": [10.16, 5.12, -0.29], "In39": [6.27, 1.98, 7.12], "In40": [0.11, 4.35, 3.65], "In41": [3.28, 1.84, 8.97], "In42": [5.28, 0.47, 1.94], "O43": [10.8, 5.76, 1.65], "O44": [1.98, 3.65, 8.28], "O45": [2.46, 2.71, 5.44], "O46": [6.4, 7.57, 1.16], "O47": [0.03, 9.66, 11.04], "O48": [4.36, 3.42, 9.99], "O49": [8.71, 8.06, 8.79], "O50": [2.01, 0.73, 7.52], "O51": [0.33, 6.61, 8.25], "O52": [1.97, 5.71, 3.6], "O53": [1.72, 1.25, 10.27], "O54": [8.78, 3.69, 0.42], "O55": [10.75, 9.52, 7.48], "O56": [9.86, 0.67, 8.89], "O57": [3.73, 7.26, 1.06], "O58": [8.85, 0.79, 0.81], "O59": [7.88, 0.71, 6.55], "O60": [6.47, 7.98, 6.83], "O61": [3.58, 1.78, 1.6], "O62": [7.17, 2.28, 9.05], "O63": [5.83, 5.66, 8.89], "O64": [2.01, 9.12, 9.42], "O65": [6.0, 6.63, 4.13], "O66": [10.35, 10.03, 3.13], "O67": [0.6, 0.63, 1.64], "O68": [1.29, 2.82, 2.88], "O69": [7.2, 10.22, 9.25], "O70": [0.07, 6.41, 10.91], "O71": [4.99, 0.82, 3.92], "O72": [8.54, 7.45, 2.99], "O73": [7.96, 0.91, 3.56], "O74": [4.39, 3.87, 3.46], "O75": [1.46, 9.16, 6.14], "O76": [-1.11, 3.02, 7.43], "O77": [10.92, 0.86, 5.14], "O78": [4.58, 0.19, 9.49], "O79": [11.7, 4.45, 5.03], "O80": [3.84, 8.84, 7.1], "O81": [8.66, 9.43, 5.66], "O82": [3.89, 9.91, 1.58], "O83": [-0.4, 3.61, 10.58], "O84": [6.63, 9.36, 3.66], "O85": [3.76, 8.4, 4.26], "O86": [10.0, 2.68, 3.29], "O87": [10.95, 7.44, 4.43], "O88": [6.58, 10.27, 0.96], "O89": [7.65, 4.31, 3.07], "O90": [8.5, 6.41, -0.04], "O91": [9.36, 9.09, 0.81], "O92": [2.63, 6.5, 6.2], "O93": [7.21, 3.11, 5.65], "O94": [1.22, 8.18, 2.58], "O95": [2.67, 4.4, 0.62], "O96": [8.54, 6.17, 6.06], "O97": [4.43, 2.69, 7.41], "O98": [2.13, 0.1, 3.97], "O99": [5.13, 8.39, 9.74], "O100": [6.36, 2.08, 1.05], "O101": [3.0, 6.17, 9.16], "O102": [8.54, 4.75, 8.85], "O103": [4.83, 5.14, 6.11], "O104": [6.05, 4.98, 0.72], "N105": [5.19, 0.07, 6.49]}}, "gap_in_hse06_ev": 1.91, "gap_in_r2scan_ev": 0.88, "levels": [{"charges": "+1/0", "above_valence_edge_in_hse06_ev": 2.86, "below_conduction_edge_in_hse06_ev": -0.94, "above_valence_edge_in_r2scan_ev": 1.75, "notes_on_hse06": ["Here it lies above the conduction edge, so charge 0 is at best metastable."]}, {"charges": "0/−1", "above_valence_edge_in_hse06_ev": 1.16, "below_conduction_edge_in_hse06_ev": 0.75, "above_valence_edge_in_r2scan_ev": 0.49, "notes_on_hse06": ["Here neither charge is the lowest anywhere in the gap."]}, {"charges": "+1/−1", "above_valence_edge_in_hse06_ev": 2.01, "below_conduction_edge_in_hse06_ev": -0.1, "above_valence_edge_in_r2scan_ev": 1.12, "notes_on_hse06": ["Here it lies above the conduction edge, so charge −1 is at best metastable."]}], "vertical_levels": [{"from_charge": "0", "to_charge": "+1", "above_valence_edge_in_hse06_ev": -0.21, "below_conduction_edge_in_hse06_ev": 2.12, "notes_on_hse06": ["Here it lies within the valence band."]}, {"from_charge": "0", "to_charge": "−1", "above_valence_edge_in_hse06_ev": 2.39, "below_conduction_edge_in_hse06_ev": -0.47, "notes_on_hse06": ["Here it lies within the conduction band."]}, {"from_charge": "−1", "to_charge": "0", "above_valence_edge_in_hse06_ev": 0.24, "below_conduction_edge_in_hse06_ev": 1.68}], "u_by_charge_in_hse06_ev": {"0": -1.7}, "states_in_hse06": [{"charge": "+1", "unpaired_electrons": 0, "carriers": "on or beside the defect", "lowest_of_the_charges_tried_at_fermi_levels": "throughout the gap", "formation_energy_in_hse06_ev": 1.94, "formation_energy_in_r2scan_ev": 3.01, "correction_included_in_hse06_ev": 0.09, "bonds_of_the_added_N": "O at 1.43, In at 2.12, In at 2.15, In at 2.18 Å", "new_bonds_between_anions": ["O97–N105 at 1.43 Å"], "unpaired_electrons_tried_in_either_method": [0, 2], "starts": {"HSE06": 1, "r²SCAN": 16}, "largest_force_ev_per_angstrom": 0.046, "relaxed_positions_of_atoms_that_moved_over_0.15_angstrom": {"In2": [7.01, 8.54, 10.82], "In3": [4.37, 6.68, 10.74], "In12": [3.49, 9.72, 10.53], "In20": [9.5, 2.74, 8.7], "In26": [2.99, 10.41, 5.9], "In27": [4.09, 4.85, 8.08], "In28": [4.77, 3.67, 1.54], "In33": [6.68, 4.18, 9.95], "In34": [7.64, 5.79, 1.65], "In39": [6.51, 2.31, 7.3], "In41": [3.36, 1.74, 8.69], "O44": [2.18, 3.64, 8.27], "O46": [6.36, 7.42, 1.25], "O48": [5.01, 3.13, 8.75], "O49": [8.84, 8.11, 8.7], "O53": [1.87, 1.26, 10.21], "O54": [8.67, 3.99, 0.57], "O57": [3.7, 7.22, 1.24], "O62": [7.46, 2.28, 9.18], "O63": [5.9, 5.79, 8.79], "O71": [5.04, 0.87, 3.78], "O72": [8.59, 7.02, 3.04], "O74": [4.32, 3.89, 3.6], "O80": [3.85, 8.63, 7.21], "O89": [6.99, 4.15, 2.76], "O90": [8.5, 6.54, -0.14], "O93": [7.34, 3.29, 5.71], "O97": [4.79, 1.31, 6.86], "O99": [5.04, 8.48, 9.86], "O100": [6.31, 2.08, 0.87], "O104": [5.86, 4.83, 0.3], "N105": [4.97, -0.05, 6.44]}}, {"charge": "0", "unpaired_electrons": 1, "carriers": "on or beside the defect", "formation_energy_in_hse06_ev": 4.79, "formation_energy_in_r2scan_ev": 4.75, "bonds_of_the_added_N": "In at 2.15, In at 2.16, In at 2.17 Å", "atoms_with_most_spin": [{"atom": "N105", "spin": 0.82}], "other_minima": [{"uncorrected_energy_over_this_in_hse06_ev": 0.3, "unpaired_electrons": 1}], "unpaired_electrons_tried_in_either_method": [1], "starts": {"HSE06": 2, "r²SCAN": 11}, "largest_force_ev_per_angstrom": 0.007, "relaxed_positions_of_atoms_that_moved_over_0.15_angstrom": {"In12": [3.51, 9.46, 10.64], "O71": [5.05, 0.93, 3.79], "O78": [4.52, 0.13, 9.61], "O97": [4.49, 2.54, 7.43], "N105": [5.03, -0.05, 6.43]}}, {"charge": "−1", "unpaired_electrons": 0, "formation_energy_in_hse06_ev": 5.95, "formation_energy_in_r2scan_ev": 5.24, "correction_included_in_hse06_ev": 0.11, "bonds_of_the_added_N": "In at 2.10, In at 2.11, In at 2.17, In at 2.20 Å", "unpaired_electrons_tried_in_either_method": [0], "starts": {"HSE06": 1, "r²SCAN": 9}, "largest_force_ev_per_angstrom": 0.02, "relaxed_positions_of_atoms_that_moved_over_0.15_angstrom": {"O71": [5.02, 0.86, 3.78], "O72": [8.62, 7.25, 3.04], "O78": [4.55, 0.27, 9.63], "O80": [3.87, 8.69, 7.14]}}]}